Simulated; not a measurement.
{"formula": "Na2Se", "space_group": "Fm-3m", "property": "relaxed structure and ground state", "method": {"name": "optB88-vdW", "program": "VASP 6.6.1", "in_general": "The crystal is relaxed with density functional theory in VASP, a plane-wave PAW code, using optB88-vdW, a nonlocal van der Waals functional, with spin. DFT starts from a learned potential's guess (PET-MAD or PET-OMat) where that lies near the starting structure, and from the starting structure too where the guess goes far. A few collinear magnetic orders are tried wherever a moment survives, and the relaxation keeps the starting symmetry unless such an order lowers it. All this is at 0 K, for perfectly ordered crystals, without zero-point energy, spin–orbit coupling or a Hubbard U. VASP gives the energies, forces and stresses, and our own optimiser moves the atoms and the cell, with the stress corrected for the finite cutoff."}, "values": {"volume_Å3_per_atom": 26.18, "density_g_per_cm3": 2.64, "formation_energy_eV_per_atom": -1.157, "band_gap_eV": 2.05, "least_direct_gap_eV": 2.05, "magnetic_order": "none"}, "structure": {"cell": {"a": 6.798}, "sites": [["Na", "8c", 0.25, 0.25, 0.25], ["Se", "4a", 0, 0, 0]], "relaxed_in": "optB88-vdW", "starting_structure": "a measured one from the Crystallography Open Database", "before_relaxation": {"space_group": "Fm-3m", "cell": {"a": 6.809}, "sites": [["Na", "8c", 0.25, 0.25, 0.25], ["Se", "4a", 0, 0, 0]]}}, "measured": ["Measured at an unlisted temperature: a = 6.809 Å (Zintl et al., Zeitschrift für Elektrochemie und angewandte physikalische Chemie 40, 588, 1934; COD 1011378). Cells that old were often given in kX units, and so may be 0.2% too short. The relaxed volume is 0.5% smaller."], "notes_on_the_results": {"notes": ["Relaxed Na₂Se: space group Fm-3m, 3 atoms in the primitive cell, 26.18 Å³ per atom, 2.64 g/cm³", "Neighbours: Na has 4 Se at 2.94 Å [NaSe₄ tetrahedron]. Se has 8 Na at 2.94 Å [SeNa₈ cube]. The shortest Na–Na distance is 3.40 Å.", "Formation energy: −1.157 eV per atom, from bcc Na (space group Im-3m) and trigonal Se (space group P3_121).", "Magnetism: no moments survive from a start with parallel spins.", "Band gap (optB88-vdW): 2.05 eV, direct, at Γ."]}, "run_times": {"this_calculation": ["VASP, optB88-vdW single point, 2 runs (3 atoms): 10 s (4×4×4 k-mesh, spin-polarised, light settings) and 10 s (6×6×6 k-mesh) on 16 vCPUs (Intel Xeon).", "The learned potential PET-OMat, finite-difference Hessian to precondition DFT's relaxation (3 atoms): 10 s on 4 vCPUs (AMD EPYC).", "VASP, optB88-vdW relaxation (3 atoms, 4×4×4 k-mesh, 2 steps): 18 s on 16 vCPUs (Intel Xeon).", "VASP, optB88-vdW single point with band energies (3 atoms, 5×5×5 k-mesh, bands at 56 k-points): 19 s on 16 vCPUs (Intel Xeon).", "Together these used 16 vCPU-minutes."]}}